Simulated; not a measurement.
{"formula": "V2Mo2Al", "space_group": "C2/m", "property": "relaxed structure and formation energy", "method": {"name": "r²SCAN", "program": "dft", "known_error": "On magnetic metals in our tests, it missed measured formation enthalpies by 0.08 eV per atom and volumes by 2% on average. Its competing phases and elements may have used any of our builds. Put on one zero, their energies agreed within 0.13 meV per atom in nine of ten, but about one magnetic run in fifty ended in another state."}, "notes": ["A learned potential took the relaxation's first steps, and DFT finished it. No distortion of lower symmetry was looked for, except any that an order of spins or orbitals brings, so the crystal may be unstable against one.", "The hull is built from a list of measured and predicted phases of these elements, in the same method. Most of those were relaxed by a learned potential and then loosely by DFT, which in a few left the potential's cell as it was.", "In our tests the cohesive energies of 22 transition metals missed by 0.4 eV per atom on average, and a compound carries its elements' errors in proportion.", "The states at the Fermi level are averaged over about 0.1 eV.", "A label such as V1 counts that element's sites, in the structure's order.", "The formation energy is relative to bcc V, bcc Mo and fcc Al.", "Our list of phases has no other structure of this formula, so none was compared."], "caution": "Some of these results are doubtful; see the notes after them.", "values": {"formation_energy_eV_per_atom": -0.163, "energy_above_hull_meV_per_atom": 85, "cohesive_energy_eV_per_atom": 5.0, "band_gap_eV": 0.0, "states_at_fermi_level_per_eV_per_atom": 0.95, "unenhanced_sommerfeld_coefficient_mJ_per_K2_per_mol_of_atoms": 2.23, "density_g_per_cm3": 7.33, "volume_Å3_per_atom": 14.53, "magnetic_order": "antiferromagnetic", "kind_of_order_is_decided_in_this_method": false, "net_moment_μB_per_formula_unit": 0.0, "dimensions_of_bonding": 3, "is_polar": false, "nearest_neighbours_Å": {"V–V": 2.51, "Mo–Mo": 2.52, "V–Mo": 2.59, "V–Al": 2.68}, "neighbours": {"V1": "7 Mo (5 at 2.59 to 2.72 and 2 at 3.12 Å), 3 V (1 at 2.63, 1 at 2.84 and 1 at 3.04 Å) and 4 Al (1 at 2.75, 2 at 3.01 and 1 at 3.07 Å)", "V2": "5 V (2 at 2.51 to 2.63 and 3 at 3.04 to 3.13 Å), 6 Mo (3 at 2.59 to 2.60 and 3 at 3.10 to 3.17 Å) and 3 Al at 2.68 Å", "Mo1": "5 Mo (2 at 2.52 to 2.66 and 3 at 3.11 to 3.14 Å), 6 V (3 at 2.59 to 2.63 and 3 at 3.12 to 3.17 Å) and 3 Al (2 at 2.69 and 1 at 2.73 Å)", "Mo2": "7 V (5 at 2.59 to 2.72 and 2 at 3.10 Å), 3 Mo (1 at 2.66, 1 at 2.74 and 1 at 3.11 Å) and 4 Al (1 at 2.73, 1 at 2.99 and 2 at 3.02 Å)", "Al": "7 V at 2.68 to 3.07 Å and 7 Mo at 2.69 to 3.02 Å"}, "lowest_mixture_of_other_formulas": [{"formula": "VMo5Al2", "space_group": "P-4m2", "share_of_atoms": 0.448, "formation_energy_eV_per_atom": -0.274, "structure_is_from": "OQMD"}, {"formula": "V3Al", "space_group": "Fm-3m", "share_of_atoms": 0.352, "formation_energy_eV_per_atom": -0.278, "structure_is_from": "our own calculations"}, {"formula": "V2Mo3", "space_group": "R-3m", "share_of_atoms": 0.2, "formation_energy_eV_per_atom": -0.137, "structure_is_from": "Alexandria"}], "energy_above_that_mixture_meV_per_atom": 85}, "structure": {"cell": {"a": 9.177, "b": 4.339, "c": 7.617, "beta": 106.61}, "sites": [["V", "4i", 0.0617, 0, 0.3492], ["V", "4i", 0.1424, 0, 0.0439], ["Mo", "4i", 0.3565, 0, 0.4521], ["Mo", "4i", 0.4386, 0, 0.144], ["Al", "4i", 0.2506, 0, 0.7528]], "relaxed_in": "r²SCAN", "before_relaxation": {"source": "a calculated one from the Alexandria database", "space_group": "C2/m", "cell": {"a": 9.224, "b": 4.369, "c": 7.633, "beta": 106.58}, "sites": [["V", "4i", 0.0614, 0, 0.35], ["V", "4i", 0.142, 0, 0.0444], ["Mo", "4i", 0.3555, 0, 0.4516], ["Mo", "4i", 0.4387, 0, 0.1433], ["Al", "4i", 0.2504, 0, 0.7527]]}}, "notes_on_the_results": {"notes": ["The magnetic order is undecided, since the lowest states are too close to rank with confidence. DFT often gives a metal weak moments that the real one lacks, so this one's may not be real."]}, "run_times": {"relaxation_and_ground_state": ["The learned potential PET-OMat, first guess at the structure, which DFT may not use (10 atoms): 9 s on 4 vCPUs (Intel Xeon).", "r²SCAN single point, 5 runs (10 atoms): from 6 s (240 k-points, light settings) to 15 s (72 k-points, spin-polarised) on 4 vCPUs (AMD EPYC), summing to 57 s.", "r²SCAN single point, 15 runs: from 8 s (10 atoms, 576 k-points) to 45 s (20 atoms, 120 k-points, spin-polarised, light settings) on 16 vCPUs, summing to 4.3 min.", "r²SCAN relaxation, 2 runs (10 atoms, 288 k-points): 8 s (2 steps) and 12 s (7 steps) on 16 vCPUs (AMD EPYC).", "r²SCAN single point with band energies (10 atoms, 576 k-points, bands at 432 k-points, spin-polarised): 76 s on 16 vCPUs (Intel Xeon).", "Together these used 98 vCPU-minutes."]}}